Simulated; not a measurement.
{"material": "TaRu on Ge(111)", "family": "metallic compounds on silicon and germanium", "design": {"semiconductor": "Ge", "face": "(111)", "contact": "TaRu"}, "name": "TaRu on Ge(111)", "semiconductor": "Ge", "semiconductor_face": "(111)", "contact": "TaRu", "contact_structure": "relaxed from COD 1523017", "contact_space_group": "P4/mmm", "spin": "none, so any magnetic order is left out", "terminating_element": null, "segregated_element": null, "method": "Periodic cells of alternating semiconductor and contact, each with two interfaces and its own orientation of the contact, which takes the strain. The learned potential PET-MAD chose each cell's endings and arrangement. Our DFT code then relaxed all but the semiconductor's middle in r²SCAN (PAW, 480 eV). A barrier joins r²SCAN's Fermi level to the bulk's HSE06 band edges through the electrostatic potential in that middle, with spin–orbit coupling in the valence edge. It and the interface energy are means of the cell's two interfaces. The interface energy is against the bulk semiconductor and the strained contact, whose strain energy is the learned potential's, at the chemical potentials given, which are in the middle of any range that is left free, and against the pure element for any added atoms. That with no reservoir has each cell at the potentials that favour it least, of those that the two crystals allow. A relaxation has settled once its forces are under 0.12 eV/Å and the next step promises under 0.03 eV, or once they are under 0.35 eV/Å and two steps have gained under 0.03 eV.", "check_against_measurements": {"summary": "This method failed its comparison with measurements on such contacts. Against published barriers of 12 compound contacts on Si and Ge, half of them sputtered nitrides and most with one reading, it was 0.30 eV off (root mean square). The difference between two contacts was 0.36 eV off, which is worse than the 0.26 eV of predicting none, and had the right sign in only 7 of 18 pairs that differ by 0.2 eV or more. Three of the nitrides, including the worst miss, had an amorphous layer at the interface, which the calculation lacks, but it fails without them too. SiGe and interface energies are unchecked. So these values are this method's, and aren't known to be a real contact's.", "properties": {}}, "known_limit": "In the comparison with measurements, six of the seven contacts on Ge whose electron barriers were calculated under 0.35 eV measure 0.49 to 0.60 eV. So a low calculated electron barrier on Ge, or a high one for holes, is probably not a real contact's.", "notes": ["every interface is clean and at 0 K; the search lets the outer 3 to 4 Å of each crystal mix, which for a reactive metal can take up most or all of the contact, as that may be only 11 Å thick", "the search is short and can miss the lowest arrangement, and the barriers have no image lowering or band bending", "the k-mesh is shifted to leave out the zone's centre, so states at a band's very edge aren't sampled; a negative barrier means that the Fermi level lies in the band, and its size is rough", "VASP supplied the band edges' small steps from the k-mesh to the true extrema, and the spin–orbit shift"], "caution": "Some of these results are doubtful; see the notes after them.", "electron_barrier_eV": 0.51, "hole_barrier_eV": 0.14, "hse06_band_gap_eV": 0.65, "interface_energy_J_per_m2": 0.17, "interface_energy_with_no_reservoir_J_per_m2": 0.35, "values_are": "means over the cells", "cells_without_a_result": 0, "barrier_standard_error_eV": 0.08, "barrier_standard_error_is": "from the 0.14 eV by which such a contact's cells usually scatter", "chemical_potentials_against_the_elements_eV": {"Ge": 0.0, "Ta": -0.35, "Ru": -0.35}, "cells": [{"contact_face": "(100)", "contact_strains_percent": [2.6, -1.2], "area_angstrom2": 41.8, "formula": "Ge44Ru20Ta16", "electron_barrier_eV": 0.6, "hole_barrier_eV": 0.05, "interface_energy_J_per_m2": 0.33, "k_mesh": [4, 4, 1], "largest_force_eV_per_angstrom": 0.091, "relaxation_settled": true, "thickest_mixed_layer_angstrom": 0.0, "contact_atoms": 36, "contact_atoms_over_3.6_angstrom_from_the_semiconductors": 20, "structure_from_the_learned_potential": {"lattice_angstrom": [[0.0, 6.951, 0.0], [-6.02, -3.476, 0.0], [2.162, 2.913, 36.885]], "species": ["Ru", "Ru", "Ru", "Ru", "Ta", "Ta", "Ta", "Ta", "Ru", "Ru", "Ru", "Ru", "Ge", "Ge", "Ge", "Ge", "Ge", "Ge", "Ge", "Ge", "Ge", "Ge", "Ge", "Ge", "Ge", "Ge", "Ge", "Ge", "Ge", "Ge", "Ge", "Ge", "Ge", "Ge", "Ge", "Ge", "Ge", "Ge", "Ge", "Ge", "Ge", "Ge", "Ge", "Ge", "Ge", "Ge", "Ge", "Ge", "Ge", "Ge", "Ge", "Ge", "Ge", "Ge", "Ge", "Ge", "Ru", "Ru", "Ru", "Ru", "Ta", "Ta", "Ta", "Ta", "Ru", "Ru", "Ru", "Ru", "Ta", "Ta", "Ta", "Ta", "Ru", "Ru", "Ru", "Ru", "Ta", "Ta", "Ta", "Ta"], "cartesian_positions_angstrom": [[-2.435, 1.342, -15.428], [-3.981, 3.96, -15.429], [-1.309, 5.502, -15.425], [-5.834, -0.622, -15.424], [-4.923, 1.722, -13.929], [-3.519, -0.703, -13.987], [-0.304, 0.677, -13.816], [-1.91, 3.461, -13.876], [-2.472, 1.39, -12.432], [-4.001, 4.072, -12.433], [-5.857, -0.559, -12.425], [-1.39, 5.574, -12.426], [-4.936, 1.782, -11.284], [-3.551, -0.636, -11.156], [-0.293, 0.67, -11.072], [-1.927, 3.481, -11.005], [-3.945, -0.033, -8.712], [-6.022, -3.391, -8.647], [-1.993, 3.483, -8.556], [-5.972, 1.181, -7.85], [-2.007, 1.162, -7.768], [-4.001, 4.657, -7.771], [-2.007, 1.158, -5.325], [-4.013, -2.317, -5.325], [0.0, 4.634, -5.325], [0.0, 2.317, -4.506], [-2.007, 5.793, -4.506], [-4.013, 2.317, -4.506], [0.0, 2.317, -2.048], [-2.007, -1.158, -2.048], [-4.013, 2.317, -2.048], [-4.013, 0.0, -1.229], [0.0, 6.951, -1.229], [-2.007, 3.476, -1.229], [-4.013, 0.0, 1.229], [0.0, 0.0, 1.229], [-2.007, 3.476, 1.229], [-2.007, 1.158, 2.048], [-4.013, 4.634, 2.048], [0.0, 4.634, 2.048], [-2.007, 1.158, 4.506], [-4.013, -2.317, 4.506], [0.0, 4.634, 4.506], [0.0, 2.317, 5.325], [-2.007, 5.793, 5.325], [-4.013, 2.317, 5.325], [-2.01, 5.784, 7.768], [-4.017, 2.322, 7.767], [-0.04, 2.299, 7.85], [-4.021, -0.002, 8.55], [-6.015, 3.401, 8.662], [-2.071, 3.52, 8.684], [-4.083, -0.024, 10.991], [-5.721, 2.793, 11.084], [-2.457, 4.088, 11.113], [-1.078, 1.686, 11.337], [-4.624, -2.119, 12.422], [-0.151, 4.021, 12.415], [-2.005, -0.612, 12.43], [-3.536, 2.065, 12.426], [-4.093, -0.017, 13.855], [-2.48, 4.142, 13.911], [-5.702, 2.769, 13.848], [-1.078, 1.71, 14.014], [-0.172, 4.044, 15.412], [-3.55, 2.093, 15.416], [-4.647, -2.082, 15.421], [-2.026, -0.569, 15.422], [-1.117, 1.785, 16.874], [-4.122, 0.041, 16.945], [-2.493, 4.165, 17.027], [-5.759, 2.872, 16.851], [-4.714, -2.014, 18.45], [-2.048, -0.475, 18.448], [-0.188, 4.116, 18.442], [-3.601, 2.146, 18.444], [-1.239, 2.004, 19.738], [-4.118, 0.039, 20.079], [-2.61, 4.377, 20.132], [-5.758, 2.878, 19.846]]}, "structure_relaxed_in_r2scan": {"lattice_angstrom": [[0.0, 6.951, 0.0], [-6.02, -3.476, 0.0], [2.322, 2.826, 36.939]], "species": ["Ru", "Ru", "Ru", "Ru", "Ta", "Ta", "Ta", "Ta", "Ru", "Ru", "Ru", "Ru", "Ge", "Ge", "Ge", "Ge", "Ge", "Ge", "Ge", "Ge", "Ge", "Ge", "Ge", "Ge", "Ge", "Ge", "Ge", "Ge", "Ge", "Ge", "Ge", "Ge", "Ge", "Ge", "Ge", "Ge", "Ge", "Ge", "Ge", "Ge", "Ge", "Ge", "Ge", "Ge", "Ge", "Ge", "Ge", "Ge", "Ge", "Ge", "Ge", "Ge", "Ge", "Ge", "Ge", "Ge", "Ru", "Ru", "Ru", "Ru", "Ta", "Ta", "Ta", "Ta", "Ru", "Ru", "Ru", "Ru", "Ta", "Ta", "Ta", "Ta", "Ru", "Ru", "Ru", "Ru", "Ta", "Ta", "Ta", "Ta"], "cartesian_positions_angstrom": [[-2.52, 1.374, -15.454], [-4.068, 4.011, -15.426], [-1.409, 5.548, -15.426], [-5.903, -0.566, -15.416], [-4.998, 1.746, -14.119], [-3.582, -0.709, -13.949], [-0.388, 0.722, -13.859], [-1.981, 3.478, -13.854], [-2.576, 1.359, -12.392], [-4.069, 4.104, -12.372], [-5.929, -0.572, -12.354], [-1.431, 5.608, -12.371], [-5.009, 1.782, -11.496], [-3.58, -0.71, -11.054], [-0.39, 0.752, -11.025], [-2.006, 3.479, -10.987], [-3.974, -0.067, -8.665], [-6.059, -3.403, -8.643], [-2.039, 3.461, -8.552], [-6.009, 1.156, -7.878], [-2.026, 1.137, -7.756], [-4.032, 4.628, -7.755], [-2.007, 1.158, -5.325], [-4.013, -2.317, -5.325], [0.0, 4.634, -5.325], [0.0, 2.317, -4.506], [-2.007, 5.793, -4.506], [-4.013, 2.317, -4.506], [0.0, 2.317, -2.048], [-2.007, -1.158, -2.048], [-4.013, 2.317, -2.048], [-4.013, 0.0, -1.229], [0.0, 6.951, -1.229], [-2.007, 3.476, -1.229], [-4.013, 0.0, 1.229], [0.0, 0.0, 1.229], [-2.007, 3.476, 1.229], [-2.007, 1.158, 2.048], [-4.013, 4.634, 2.048], [0.0, 4.634, 2.048], [-2.007, 1.158, 4.506], [-4.013, -2.317, 4.506], [0.0, 4.634, 4.506], [0.0, 2.317, 5.325], [-2.007, 5.793, 5.325], [-4.013, 2.317, 5.325], [-1.994, 5.802, 7.755], [-3.994, 2.339, 7.754], [-0.019, 2.318, 7.877], [-3.988, 0.016, 8.557], [-5.984, 3.403, 8.642], [-2.05, 3.545, 8.675], [-4.016, -0.003, 10.994], [-5.63, 2.732, 11.022], [-2.454, 4.192, 11.064], [-1.008, 1.675, 11.474], [-4.594, -2.132, 12.374], [-0.092, 4.054, 12.355], [-1.963, -0.635, 12.378], [-3.444, 2.118, 12.4], [-4.044, 0.002, 13.867], [-2.436, 4.176, 13.974], [-5.639, 2.762, 13.846], [-1.034, 1.746, 14.088], [-0.121, 4.057, 15.416], [-3.52, 2.118, 15.457], [-4.637, -2.062, 15.429], [-1.946, -0.511, 15.427], [-1.134, 1.912, 16.848], [-4.045, 0.025, 16.983], [-2.5, 4.281, 17.09], [-5.68, 2.807, 16.869], [-4.919, -2.077, 18.476], [-1.804, -0.285, 18.469], [-0.156, 4.132, 18.453], [-3.552, 2.19, 18.486], [-1.234, 2.078, 19.862], [-4.039, 0.013, 20.073], [-2.6, 4.447, 20.074], [-5.668, 2.804, 19.978]]}}, {"contact_face": "(102)", "contact_strains_percent": [-0.3, -1.2], "area_angstrom2": 83.7, "formula": "Ge92Ru36Ta32", "electron_barrier_eV": 0.45, "hole_barrier_eV": 0.2, "interface_energy_J_per_m2": 0.09, "k_mesh": [4, 2, 1], "largest_force_eV_per_angstrom": 0.084, "relaxation_settled": true, "thickest_mixed_layer_angstrom": 0.0, "contact_atoms": 68, "contact_atoms_over_3.6_angstrom_from_the_semiconductors": 36, "structure_from_the_learned_potential": {"lattice_angstrom": [[0.0, 6.951, 0.0], [-12.04, 0.0, 0.0], [-4.019, -2.504, 37.574]], "species": ["Ru", "Ru", "Ru", "Ru", "Ta", "Ta", "Ta", "Ta", "Ru", "Ru", "Ru", "Ru", "Ta", "Ta", "Ta", "Ru", "Ru", "Ru", "Ru", "Ta", "Ge", "Ge", "Ge", "Ge", "Ge", "Ge", "Ge", "Ge", "Ge", "Ge", "Ge", "Ge", "Ge", "Ge", "Ge", "Ge", "Ge", "Ge", "Ge", "Ge", "Ge", "Ge", "Ge", "Ge", "Ge", "Ge", "Ge", "Ge", "Ge", "Ge", "Ge", "Ge", "Ge", "Ge", "Ge", "Ge", "Ge", "Ge", "Ge", "Ge", "Ge", "Ge", "Ge", "Ge", "Ge", "Ge", "Ge", "Ge", "Ge", "Ge", "Ge", "Ge", "Ge", "Ge", "Ge", "Ge", "Ge", "Ge", "Ge", "Ge", "Ge", "Ge", "Ge", "Ge", "Ge", "Ge", "Ge", "Ge", "Ge", "Ge", "Ge", "Ge", "Ge", "Ge", "Ge", "Ge", "Ge", "Ge", "Ge", "Ge", "Ge", "Ge", "Ge", "Ge", "Ge", "Ge", "Ge", "Ge", "Ge", "Ge", "Ge", "Ge", "Ta", "Ru", "Ru", "Ru", "Ru", "Ta", "Ta", "Ta", "Ru", "Ru", "Ru", "Ru", "Ta", "Ta", "Ta", "Ta", "Ru", "Ru", "Ru", "Ru", "Ta", "Ta", "Ta", "Ta", "Ru", "Ru", "Ru", "Ru", "Ta", "Ta", "Ta", "Ta", "Ru", "Ru", "Ru", "Ru", "Ta", "Ta", "Ta", "Ta", "Ru", "Ru", "Ru", "Ru", "Ta", "Ta", "Ta", "Ta"], "cartesian_positions_angstrom": [[-11.557, 4.726, -15.757], [-8.504, 4.726, -15.756], [-5.486, 4.702, -15.495], [-2.533, 4.701, -15.496], [-1.009, 2.618, -15.056], [-7.01, 2.62, -15.056], [-4.01, 2.589, -15.008], [-10.03, 2.687, -15.091], [-8.526, 0.511, -14.535], [-11.537, 0.509, -14.534], [-5.514, 0.466, -14.367], [-2.511, 0.464, -14.366], [-0.901, 5.433, -13.446], [-7.119, 5.434, -13.445], [-4.011, 5.38, -13.235], [-11.497, 3.199, -13.081], [-8.562, 3.196, -13.081], [-5.544, 3.115, -12.972], [-2.476, 3.115, -12.973], [-10.031, 5.597, -12.92], [-10.029, 1.237, -12.488], [-4.012, 1.258, -12.336], [-7.083, 1.257, -12.356], [-0.936, 1.259, -12.358], [-5.936, 4.648, -11.04], [-2.084, 4.645, -11.041], [-10.029, 3.813, -11.042], [-12.03, 6.262, -11.037], [-8.029, 6.259, -11.034], [-4.008, 6.315, -10.722], [-6.01, 3.591, -8.719], [-2.005, 3.591, -8.719], [-8.025, 6.899, -8.644], [-12.032, 6.9, -8.645], [-10.028, 3.467, -8.62], [-4.008, 0.006, -8.425], [-6.049, 1.23, -7.855], [-1.968, 1.231, -7.855], [-10.029, 1.137, -7.842], [-12.034, 4.616, -7.757], [-8.023, 4.615, -7.758], [-4.008, 4.616, -7.717], [-6.02, 1.158, -5.325], [-8.027, 4.634, -5.325], [-2.007, 1.158, -5.325], [-4.013, 4.634, -5.325], [-10.033, 1.158, -5.325], [0.0, 4.634, -5.325], [-4.013, 2.317, -4.506], [-6.02, 5.793, -4.506], [0.0, 2.317, -4.506], [-2.007, 5.793, -4.506], [-8.027, 2.317, -4.506], [-10.033, 5.793, -4.506], [-4.013, 2.317, -2.048], [-6.02, 5.793, -2.048], [0.0, 2.317, -2.048], [-2.007, 5.793, -2.048], [-8.027, 2.317, -2.048], [-10.033, 5.793, -2.048], [-2.007, 3.476, -1.229], [-4.013, 6.951, -1.229], [-10.033, 3.476, -1.229], [0.0, 6.951, -1.229], [-6.02, 3.476, -1.229], [-8.027, 6.951, -1.229], [-2.007, 3.476, 1.229], [-4.013, 6.951, 1.229], [-10.033, 3.476, 1.229], [0.0, 6.951, 1.229], [-6.02, 3.476, 1.229], [-8.027, 6.951, 1.229], [0.0, 4.634, 2.048], [-2.007, 1.158, 2.048], [-8.027, 4.634, 2.048], [-10.033, 1.158, 2.048], [-4.013, 4.634, 2.048], [-6.02, 1.158, 2.048], [0.0, 4.634, 4.506], [-2.007, 1.158, 4.506], [-8.027, 4.634, 4.506], [-10.033, 1.158, 4.506], [-4.013, 4.634, 4.506], [-6.02, 1.158, 4.506], [-10.033, 5.793, 5.325], [0.0, 2.317, 5.325], [-6.02, 5.793, 5.325], [-8.027, 2.317, 5.325], [-2.007, 5.793, 5.325], [-4.013, 2.317, 5.325], [-2.008, 5.816, 7.719], [-10.034, 5.813, 7.76], [-6.02, 5.814, 7.759], [-8.027, 2.342, 7.843], [-4.05, 2.247, 7.854], [-12.008, 2.249, 7.854], [-2.009, 3.473, 8.425], [-8.028, 0.011, 8.619], [-6.025, 3.53, 8.648], [-10.031, 3.529, 8.649], [-0.006, 6.84, 8.72], [-4.011, 6.839, 8.722], [-2.011, 4.114, 10.723], [-6.036, 4.177, 11.039], [-10.025, 4.18, 11.038], [-8.032, 6.616, 11.039], [-0.089, 5.784, 11.044], [-3.937, 5.782, 11.047], [-10.973, 2.223, 12.358], [-5.084, 2.228, 12.36], [-2.009, 2.222, 12.341], [-8.028, 2.244, 12.49], [-8.033, 4.832, 12.918], [-3.545, 0.365, 12.976], [-0.477, 0.362, 12.978], [-6.563, 0.283, 13.083], [-9.499, 0.281, 13.082], [-2.011, 5.054, 13.24], [-5.121, 5.002, 13.457], [-10.944, 5.001, 13.455], [-3.512, 3.019, 14.376], [-0.511, 3.019, 14.376], [-9.537, 2.975, 14.54], [-6.526, 2.975, 14.543], [-8.03, 0.792, 15.095], [-2.01, 0.894, 15.011], [-11.049, 0.864, 15.059], [-5.011, 0.863, 15.06], [-3.488, 5.731, 15.504], [-0.536, 5.731, 15.504], [-6.504, 5.711, 15.768], [-9.559, 5.71, 15.764], [-8.031, 3.657, 16.548], [-4.888, 3.691, 16.602], [-2.011, 3.706, 16.641], [-11.175, 3.691, 16.599], [-9.544, 1.526, 17.157], [-6.519, 1.525, 17.158], [-3.506, 1.437, 17.103], [-0.518, 1.437, 17.103], [-8.032, 6.428, 18.164], [-4.866, 6.261, 18.062], [-2.012, 6.074, 18.011], [-11.197, 6.261, 18.062], [-9.537, 4.179, 18.602], [-6.527, 4.177, 18.605], [-3.517, 3.749, 18.979], [-0.506, 3.75, 18.978], [-8.033, 1.859, 19.566], [-5.177, 1.671, 19.516], [-2.011, 1.503, 19.419], [-10.886, 1.67, 19.516], [-9.524, 6.491, 20.478], [-6.537, 6.49, 20.478], [-3.523, 6.404, 20.423], [-0.499, 6.405, 20.422], [-8.03, 4.225, 20.942], [-5.152, 4.241, 20.981], [-2.009, 4.273, 21.032], [-10.907, 4.242, 20.979]]}, "structure_relaxed_in_r2scan": {"lattice_angstrom": [[0.0, 6.951, 0.0], [-12.04, 0.0, 0.0], [-4.012, -2.106, 37.467]], "species": ["Ru", "Ru", "Ru", "Ru", "Ta", "Ta", "Ta", "Ta", "Ru", "Ru", "Ru", "Ru", "Ta", "Ta", "Ta", "Ru", "Ru", "Ru", "Ru", "Ta", "Ge", "Ge", "Ge", "Ge", "Ge", "Ge", "Ge", "Ge", "Ge", "Ge", "Ge", "Ge", "Ge", "Ge", "Ge", "Ge", "Ge", "Ge", "Ge", "Ge", "Ge", "Ge", "Ge", "Ge", "Ge", "Ge", "Ge", "Ge", "Ge", "Ge", "Ge", "Ge", "Ge", "Ge", "Ge", "Ge", "Ge", "Ge", "Ge", "Ge", "Ge", "Ge", "Ge", "Ge", "Ge", "Ge", "Ge", "Ge", "Ge", "Ge", "Ge", "Ge", "Ge", "Ge", "Ge", "Ge", "Ge", "Ge", "Ge", "Ge", "Ge", "Ge", "Ge", "Ge", "Ge", "Ge", "Ge", "Ge", "Ge", "Ge", "Ge", "Ge", "Ge", "Ge", "Ge", "Ge", "Ge", "Ge", "Ge", "Ge", "Ge", "Ge", "Ge", "Ge", "Ge", "Ge", "Ge", "Ge", "Ge", "Ge", "Ge", "Ge", "Ta", "Ru", "Ru", "Ru", "Ru", "Ta", "Ta", "Ta", "Ru", "Ru", "Ru", "Ru", "Ta", "Ta", "Ta", "Ta", "Ru", "Ru", "Ru", "Ru", "Ta", "Ta", "Ta", "Ta", "Ru", "Ru", "Ru", "Ru", "Ta", "Ta", "Ta", "Ta", "Ru", "Ru", "Ru", "Ru", "Ta", "Ta", "Ta", "Ta", "Ru", "Ru", "Ru", "Ru", "Ta", "Ta", "Ta", "Ta"], "cartesian_positions_angstrom": [[-11.563, 4.74, -15.742], [-8.504, 4.74, -15.742], [-5.485, 4.683, -15.502], [-2.542, 4.683, -15.502], [-1.021, 2.61, -15.112], [-7.006, 2.61, -15.112], [-4.014, 2.515, -15.086], [-10.033, 2.694, -15.12], [-8.528, 0.506, -14.545], [-11.539, 0.506, -14.545], [-5.525, 0.417, -14.289], [-2.502, 0.417, -14.289], [-0.863, 5.421, -13.393], [-7.163, 5.42, -13.393], [-4.013, 5.351, -13.285], [-11.493, 3.158, -13.095], [-8.574, 3.159, -13.095], [-5.547, 3.117, -13.007], [-2.48, 3.117, -13.007], [-10.034, 5.603, -12.855], [-10.033, 1.215, -12.48], [-4.014, 1.281, -12.279], [-7.076, 1.25, -12.364], [-0.951, 1.251, -12.364], [-5.958, 4.599, -11.013], [-2.069, 4.599, -11.013], [-10.033, 3.764, -11.059], [-11.989, 6.282, -11.01], [-8.078, 6.282, -11.01], [-4.013, 6.256, -10.728], [-6.017, 3.6, -8.684], [-2.008, 3.6, -8.684], [-8.026, 6.908, -8.627], [-12.04, 6.908, -8.627], [-10.033, 3.467, -8.63], [-4.013, 0.016, -8.44], [-6.051, 1.225, -7.855], [-1.975, 1.226, -7.855], [-10.033, 1.138, -7.835], [-12.031, 4.621, -7.751], [-8.036, 4.621, -7.751], [-4.013, 4.629, -7.714], [-6.02, 1.158, -5.325], [-8.027, 4.634, -5.325], [-2.007, 1.158, -5.325], [-4.013, 4.634, -5.325], [-10.033, 1.158, -5.325], [0.0, 4.634, -5.325], [-4.013, 2.317, -4.506], [-6.02, 5.793, -4.506], [0.0, 2.317, -4.506], [-2.007, 5.793, -4.506], [-8.027, 2.317, -4.506], [-10.033, 5.793, -4.506], [-4.013, 2.317, -2.048], [-6.02, 5.793, -2.048], [0.0, 2.317, -2.048], [-2.007, 5.793, -2.048], [-8.027, 2.317, -2.048], [-10.033, 5.793, -2.048], [-2.007, 3.476, -1.229], [-4.013, 6.951, -1.229], [-10.033, 3.476, -1.229], [0.0, 6.951, -1.229], [-6.02, 3.476, -1.229], [-8.027, 6.951, -1.229], [-2.007, 3.476, 1.229], [-4.013, 6.951, 1.229], [-10.033, 3.476, 1.229], [0.0, 6.951, 1.229], [-6.02, 3.476, 1.229], [-8.027, 6.951, 1.229], [0.0, 4.634, 2.048], [-2.007, 1.158, 2.048], [-8.027, 4.634, 2.048], [-10.033, 1.158, 2.048], [-4.013, 4.634, 2.048], [-6.02, 1.158, 2.048], [0.0, 4.634, 4.506], [-2.007, 1.158, 4.506], [-8.027, 4.634, 4.506], [-10.033, 1.158, 4.506], [-4.013, 4.634, 4.506], [-6.02, 1.158, 4.506], [-10.033, 5.793, 5.325], [0.0, 2.317, 5.325], [-6.02, 5.793, 5.325], [-8.027, 2.317, 5.325], [-2.007, 5.793, 5.325], [-4.013, 2.317, 5.325], [-2.007, 5.797, 7.713], [-10.024, 5.804, 7.751], [-6.029, 5.805, 7.75], [-8.026, 2.336, 7.834], [-4.045, 2.248, 7.854], [-12.008, 2.248, 7.854], [-2.007, 3.458, 8.441], [-8.026, 0.006, 8.632], [-6.019, 3.517, 8.628], [-10.034, 3.517, 8.628], [-0.002, 6.824, 8.686], [-4.012, 6.824, 8.686], [-2.006, 4.167, 10.729], [-6.071, 4.141, 11.01], [-9.981, 4.141, 11.01], [-8.026, 6.66, 11.06], [-0.061, 5.824, 11.014], [-3.951, 5.824, 11.014], [-10.983, 2.22, 12.364], [-5.069, 2.22, 12.364], [-2.006, 2.19, 12.278], [-8.026, 2.257, 12.482], [-8.026, 4.82, 12.856], [-3.539, 0.354, 13.008], [-0.473, 0.355, 13.008], [-6.566, 0.312, 13.096], [-9.486, 0.312, 13.096], [-2.006, 5.073, 13.286], [-5.156, 5.002, 13.394], [-10.896, 5.002, 13.394], [-3.517, 3.055, 14.287], [-0.495, 3.055, 14.288], [-9.532, 2.964, 14.546], [-6.52, 2.964, 14.545], [-8.026, 0.776, 15.12], [-2.006, 0.957, 15.088], [-11.054, 0.861, 15.114], [-4.998, 0.861, 15.113], [-3.477, 5.739, 15.503], [-0.535, 5.739, 15.503], [-6.496, 5.681, 15.743], [-9.556, 5.68, 15.743], [-8.026, 3.608, 16.506], [-4.808, 3.648, 16.532], [-2.006, 3.665, 16.569], [-11.244, 3.648, 16.532], [-9.544, 1.469, 17.286], [-6.508, 1.469, 17.286], [-3.502, 1.382, 17.325], [-0.51, 1.382, 17.326], [-8.026, 6.384, 18.0], [-4.923, 6.24, 17.942], [-2.006, 6.078, 17.895], [-11.129, 6.24, 17.942], [-9.532, 4.265, 18.529], [-6.52, 4.265, 18.529], [-3.512, 4.048, 18.938], [-0.5, 4.048, 18.938], [-8.026, 2.236, 19.572], [-5.11, 2.073, 19.526], [-2.006, 1.93, 19.468], [-10.943, 2.073, 19.526], [-9.522, 6.932, 20.144], [-6.53, 6.932, 20.144], [-3.524, 6.845, 20.182], [-0.488, 6.846, 20.182], [-8.026, 4.649, 20.898], [-5.222, 4.666, 20.934], [-2.006, 4.707, 20.962], [-10.829, 4.666, 20.934]]}}, {"contact_face": "(102)", "contact_strains_percent": [-0.3, -1.2], "area_angstrom2": 83.7, "formula": "Ge93Ru36Ta32", "electron_barrier_eV": 0.49, "hole_barrier_eV": 0.16, "interface_energy_J_per_m2": 0.1, "rough_electron_barriers_at_the_semiconductors_upper_and_lower_faces_from_the_field_in_its_middle_eV": [0.43, 0.55], "k_mesh": [4, 2, 1], "largest_force_eV_per_angstrom": 0.137, "relaxation_settled": false, "thickest_mixed_layer_angstrom": 0.0, "contact_atoms": 68, "contact_atoms_over_3.6_angstrom_from_the_semiconductors": 36, "structure_from_the_learned_potential": {"lattice_angstrom": [[0.0, 6.951, 0.0], [-12.04, 0.0, 0.0], [-1.505, 2.731, 37.676]], "species": ["Ru", "Ru", "Ru", "Ru", "Ta", "Ta", "Ta", "Ta", "Ru", "Ru", "Ru", "Ru", "Ta", "Ta", "Ta", "Ta", "Ru", "Ru", "Ru", "Ru", "Ge", "Ge", "Ge", "Ge", "Ge", "Ge", "Ge", "Ge", "Ge", "Ge", "Ge", "Ge", "Ge", "Ge", "Ge", "Ge", "Ge", "Ge", "Ge", "Ge", "Ge", "Ge", "Ge", "Ge", "Ge", "Ge", "Ge", "Ge", "Ge", "Ge", "Ge", "Ge", "Ge", "Ge", "Ge", "Ge", "Ge", "Ge", "Ge", "Ge", "Ge", "Ge", "Ge", "Ge", "Ge", "Ge", "Ge", "Ge", "Ge", "Ge", "Ge", "Ge", "Ge", "Ge", "Ge", "Ge", "Ge", "Ge", "Ge", "Ge", "Ge", "Ge", "Ge", "Ge", "Ge", "Ge", "Ge", "Ge", "Ge", "Ge", "Ge", "Ge", "Ge", "Ge", "Ge", "Ge", "Ge", "Ge", "Ge", "Ge", "Ge", "Ge", "Ge", "Ge", "Ge", "Ge", "Ge", "Ge", "Ge", "Ge", "Ge", "Ge", "Ge", "Ta", "Ru", "Ru", "Ru", "Ru", "Ta", "Ta", "Ta", "Ru", "Ru", "Ru", "Ru", "Ta", "Ta", "Ta", "Ta", "Ru", "Ru", "Ru", "Ru", "Ta", "Ta", "Ta", "Ta", "Ru", "Ru", "Ru", "Ru", "Ta", "Ta", "Ta", "Ta", "Ru", "Ru", "Ru", "Ru", "Ta", "Ta", "Ta", "Ta", "Ru", "Ru", "Ru", "Ru", "Ta", "Ta", "Ta", "Ta"], "cartesian_positions_angstrom": [[-6.024, 2.019, -15.636], [-9.038, 2.009, -15.582], [-3.004, 2.024, -15.594], [-12.039, 2.014, -15.489], [-4.51, 4.111, -15.187], [-7.53, 4.104, -15.186], [-1.502, 4.1, -15.128], [-10.539, 4.091, -15.125], [-12.04, 6.204, -14.604], [-9.027, 6.22, -14.556], [-3.014, 6.231, -14.558], [-6.023, 6.235, -14.552], [-7.552, 1.303, -13.492], [-4.481, 1.309, -13.493], [-1.458, 1.268, -13.295], [-10.578, 1.264, -13.294], [-6.018, 3.57, -13.065], [-9.04, 3.597, -12.999], [-2.999, 3.606, -13.001], [-12.042, 3.727, -12.967], [-7.546, 5.553, -12.571], [-4.498, 5.559, -12.575], [-10.54, 5.668, -12.489], [-1.504, 5.673, -12.494], [-7.491, 2.851, -11.077], [-4.536, 2.852, -11.077], [-1.51, 2.879, -11.039], [-10.519, 2.876, -11.036], [-12.033, 0.735, -11.014], [-7.261, 0.317, -10.845], [-4.772, 0.32, -10.847], [-6.012, 3.365, -8.828], [-1.972, 3.437, -8.665], [-10.056, 3.435, -8.664], [-12.036, 6.936, -8.652], [-8.014, 6.911, -8.549], [-4.017, 6.91, -8.55], [-4.036, 4.561, -7.83], [-7.99, 4.561, -7.832], [-12.035, 4.605, -7.806], [-10.042, 1.139, -7.781], [-1.991, 1.141, -7.782], [-6.016, 1.141, -7.725], [-6.02, 1.158, -5.325], [-8.027, 4.634, -5.325], [-2.007, 1.158, -5.325], [-4.013, 4.634, -5.325], [-10.033, 1.158, -5.325], [0.0, 4.634, -5.325], [-4.013, 2.317, -4.506], [-6.02, 5.793, -4.506], [0.0, 2.317, -4.506], [-2.007, 5.793, -4.506], [-8.027, 2.317, -4.506], [-10.033, 5.793, -4.506], [-4.013, 2.317, -2.048], [-6.02, 5.793, -2.048], [0.0, 2.317, -2.048], [-2.007, 5.793, -2.048], [-8.027, 2.317, -2.048], [-10.033, 5.793, -2.048], [-2.007, 3.476, -1.229], [-4.013, 6.951, -1.229], [-10.033, 3.476, -1.229], [0.0, 6.951, -1.229], [-6.02, 3.476, -1.229], [-8.027, 6.951, -1.229], [-2.007, 3.476, 1.229], [-4.013, 6.951, 1.229], [-10.033, 3.476, 1.229], [0.0, 6.951, 1.229], [-6.02, 3.476, 1.229], [-8.027, 6.951, 1.229], [0.0, 4.634, 2.048], [-2.007, 1.158, 2.048], [-8.027, 4.634, 2.048], [-10.033, 1.158, 2.048], [-4.013, 4.634, 2.048], [-6.02, 1.158, 2.048], [0.0, 4.634, 4.506], [-2.007, 1.158, 4.506], [-8.027, 4.634, 4.506], [-10.033, 1.158, 4.506], [-4.013, 4.634, 4.506], [-6.02, 1.158, 4.506], [-10.033, 5.793, 5.325], [0.0, 2.317, 5.325], [-6.02, 5.793, 5.325], [-8.027, 2.317, 5.325], [-2.007, 5.793, 5.325], [-4.013, 2.317, 5.325], [-8.053, 2.312, 7.714], [-3.992, 2.315, 7.713], [-12.043, 2.288, 7.768], [-6.018, 5.876, 7.868], [-2.033, 5.779, 7.87], [-10.01, 5.782, 7.872], [-6.024, 3.477, 8.432], [-12.043, 6.927, 8.623], [-10.04, 3.41, 8.651], [-2.007, 3.409, 8.654], [-4.007, 0.092, 8.727], [-8.03, 0.09, 8.727], [-6.02, 2.735, 10.724], [-10.049, 2.654, 11.03], [-2.005, 2.651, 11.033], [-12.046, 0.275, 11.041], [-4.1, 1.05, 11.06], [-7.944, 1.054, 11.057], [-2.953, 4.624, 12.354], [-9.099, 4.621, 12.349], [-6.025, 4.618, 12.35], [-12.045, 4.61, 12.468], [-12.05, 2.022, 12.943], [-7.557, 6.482, 13.0], [-4.496, 6.488, 13.01], [-1.477, 6.567, 13.08], [-10.579, 6.564, 13.074], [-6.025, 1.791, 13.252], [-9.132, 1.848, 13.445], [-2.923, 1.848, 13.455], [-4.526, 3.82, 14.38], [-7.53, 3.821, 14.376], [-1.506, 3.882, 14.533], [-10.549, 3.884, 14.53], [-12.045, 6.063, 15.093], [-6.026, 5.962, 15.027], [-9.032, 5.99, 15.059], [-3.018, 5.992, 15.066], [-7.512, 1.111, 15.562], [-4.543, 1.113, 15.593], [-1.524, 1.143, 15.763], [-10.528, 1.145, 15.746], [-12.041, 3.204, 16.562], [-3.064, 3.176, 16.566], [-6.035, 3.128, 16.555], [-8.982, 3.17, 16.569], [-10.536, 5.337, 17.16], [-1.518, 5.332, 17.164], [-4.534, 5.335, 17.099], [-7.521, 5.346, 17.095], [-12.036, 0.451, 18.173], [-3.097, 0.486, 18.12], [-6.038, 0.551, 18.08], [-8.952, 0.511, 18.101], [-10.54, 2.702, 18.612], [-1.519, 2.687, 18.61], [-4.528, 2.823, 18.703], [-7.524, 2.863, 18.729], [-12.052, 5.058, 19.584], [-2.99, 5.114, 19.568], [-6.006, 5.187, 19.526], [-9.058, 5.134, 19.541], [-10.542, 0.416, 20.477], [-1.511, 0.391, 20.477], [-4.513, 0.46, 20.478], [-7.524, 0.475, 20.468], [-12.056, 2.697, 20.927], [-2.977, 2.727, 20.938], [-6.003, 2.752, 20.934], [-9.073, 2.731, 20.921]]}, "structure_relaxed_in_r2scan": {"lattice_angstrom": [[0.0, 6.951, 0.0], [-12.04, 0.0, 0.0], [-1.493, 2.458, 37.58]], "species": ["Ru", "Ru", "Ru", "Ru", "Ta", "Ta", "Ta", "Ta", "Ru", "Ru", "Ru", "Ru", "Ta", "Ta", "Ta", "Ta", "Ru", "Ru", "Ru", "Ru", "Ge", "Ge", "Ge", "Ge", "Ge", "Ge", "Ge", "Ge", "Ge", "Ge", "Ge", "Ge", "Ge", "Ge", "Ge", "Ge", "Ge", "Ge", "Ge", "Ge", "Ge", "Ge", "Ge", "Ge", "Ge", "Ge", "Ge", "Ge", "Ge", "Ge", "Ge", "Ge", "Ge", "Ge", "Ge", "Ge", "Ge", "Ge", "Ge", "Ge", "Ge", "Ge", "Ge", "Ge", "Ge", "Ge", "Ge", "Ge", "Ge", "Ge", "Ge", "Ge", "Ge", "Ge", "Ge", "Ge", "Ge", "Ge", "Ge", "Ge", "Ge", "Ge", "Ge", "Ge", "Ge", "Ge", "Ge", "Ge", "Ge", "Ge", "Ge", "Ge", "Ge", "Ge", "Ge", "Ge", "Ge", "Ge", "Ge", "Ge", "Ge", "Ge", "Ge", "Ge", "Ge", "Ge", "Ge", "Ge", "Ge", "Ge", "Ge", "Ge", "Ge", "Ta", "Ru", "Ru", "Ru", "Ru", "Ta", "Ta", "Ta", "Ru", "Ru", "Ru", "Ru", "Ta", "Ta", "Ta", "Ta", "Ru", "Ru", "Ru", "Ru", "Ta", "Ta", "Ta", "Ta", "Ru", "Ru", "Ru", "Ru", "Ta", "Ta", "Ta", "Ta", "Ru", "Ru", "Ru", "Ru", "Ta", "Ta", "Ta", "Ta", "Ru", "Ru", "Ru", "Ru", "Ta", "Ta", "Ta", "Ta"], "cartesian_positions_angstrom": [[-6.032, 2.076, -15.578], [-9.051, 2.048, -15.582], [-3.011, 2.067, -15.562], [-12.046, 2.039, -15.474], [-4.512, 4.2, -15.18], [-7.554, 4.189, -15.212], [-1.504, 4.151, -15.165], [-10.553, 4.139, -15.194], [-12.051, 6.234, -14.584], [-9.05, 6.286, -14.515], [-3.009, 6.309, -14.485], [-6.032, 6.319, -14.488], [-7.59, 1.346, -13.545], [-4.481, 1.352, -13.533], [-1.422, 1.305, -13.264], [-10.626, 1.305, -13.258], [-6.038, 3.624, -13.033], [-9.054, 3.636, -12.998], [-3.012, 3.639, -12.969], [-12.046, 3.788, -12.958], [-7.556, 5.599, -12.537], [-4.512, 5.607, -12.53], [-10.55, 5.688, -12.495], [-1.506, 5.693, -12.487], [-7.513, 2.879, -11.1], [-4.572, 2.879, -11.099], [-1.498, 2.908, -11.067], [-10.551, 2.913, -11.073], [-12.054, 0.605, -11.039], [-7.281, 0.367, -10.805], [-4.804, 0.364, -10.796], [-6.011, 3.364, -8.805], [-1.967, 3.436, -8.674], [-10.066, 3.435, -8.68], [-12.044, 6.952, -8.628], [-8.028, 6.926, -8.524], [-4.022, 6.925, -8.526], [-4.032, 4.565, -7.839], [-8.0, 4.565, -7.844], [-12.036, 4.612, -7.808], [-10.051, 1.148, -7.778], [-1.997, 1.146, -7.778], [-6.023, 1.136, -7.715], [-6.02, 1.158, -5.325], [-8.027, 4.634, -5.325], [-2.007, 1.158, -5.325], [-4.013, 4.634, -5.325], [-10.033, 1.158, -5.325], [0.0, 4.634, -5.325], [-4.013, 2.317, -4.506], [-6.02, 5.793, -4.506], [0.0, 2.317, -4.506], [-2.007, 5.793, -4.506], [-8.027, 2.317, -4.506], [-10.033, 5.793, -4.506], [-4.013, 2.317, -2.048], [-6.02, 5.793, -2.048], [0.0, 2.317, -2.048], [-2.007, 5.793, -2.048], [-8.027, 2.317, -2.048], [-10.033, 5.793, -2.048], [-2.007, 3.476, -1.229], [-4.013, 6.951, -1.229], [-10.033, 3.476, -1.229], [0.0, 6.951, -1.229], [-6.02, 3.476, -1.229], [-8.027, 6.951, -1.229], [-2.007, 3.476, 1.229], [-4.013, 6.951, 1.229], [-10.033, 3.476, 1.229], [0.0, 6.951, 1.229], [-6.02, 3.476, 1.229], [-8.027, 6.951, 1.229], [0.0, 4.634, 2.048], [-2.007, 1.158, 2.048], [-8.027, 4.634, 2.048], [-10.033, 1.158, 2.048], [-4.013, 4.634, 2.048], [-6.02, 1.158, 2.048], [0.0, 4.634, 4.506], [-2.007, 1.158, 4.506], [-8.027, 4.634, 4.506], [-10.033, 1.158, 4.506], [-4.013, 4.634, 4.506], [-6.02, 1.158, 4.506], [-10.033, 5.793, 5.325], [0.0, 2.317, 5.325], [-6.02, 5.793, 5.325], [-8.027, 2.317, 5.325], [-2.007, 5.793, 5.325], [-4.013, 2.317, 5.325], [-8.04, 2.313, 7.71], [-4.0, 2.313, 7.71], [-12.041, 2.277, 7.768], [-6.02, 5.872, 7.871], [-2.031, 5.776, 7.865], [-10.01, 5.777, 7.866], [-6.02, 3.472, 8.44], [-12.041, 6.907, 8.629], [-10.027, 3.4, 8.622], [-2.014, 3.401, 8.624], [-4.006, 0.081, 8.717], [-8.034, 0.081, 8.716], [-6.017, 2.68, 10.73], [-10.074, 2.696, 11.005], [-1.964, 2.692, 11.007], [-12.04, 0.222, 11.047], [-4.076, 1.054, 11.041], [-7.961, 1.057, 11.038], [-2.959, 4.616, 12.375], [-9.082, 4.618, 12.368], [-6.019, 4.638, 12.318], [-12.045, 4.597, 12.436], [-12.041, 2.032, 12.856], [-7.576, 6.508, 13.02], [-4.463, 6.508, 13.025], [-1.445, 6.535, 13.076], [-10.602, 6.532, 13.072], [-6.02, 1.827, 13.33], [-9.175, 1.855, 13.427], [-2.866, 1.856, 13.431], [-4.509, 3.803, 14.341], [-7.534, 3.802, 14.333], [-1.484, 3.888, 14.537], [-10.562, 3.883, 14.523], [-12.042, 6.071, 15.137], [-6.02, 5.986, 15.005], [-9.042, 6.009, 15.076], [-3.003, 6.013, 15.088], [-7.513, 1.142, 15.653], [-4.528, 1.143, 15.66], [-1.516, 1.15, 15.772], [-10.529, 1.148, 15.76], [-12.042, 3.233, 16.569], [-3.009, 3.207, 16.539], [-6.02, 3.17, 16.477], [-9.032, 3.2, 16.525], [-10.524, 5.365, 17.265], [-1.516, 5.377, 17.292], [-4.539, 5.297, 17.056], [-7.506, 5.292, 17.043], [-12.033, 0.484, 18.065], [-3.125, 0.424, 18.091], [-6.032, 0.375, 18.099], [-8.913, 0.412, 18.09], [-10.532, 2.614, 18.566], [-1.509, 2.614, 18.578], [-4.522, 2.639, 18.543], [-7.515, 2.643, 18.542], [-12.03, 4.79, 19.595], [-3.128, 4.873, 19.551], [-6.027, 4.961, 19.499], [-8.912, 4.89, 19.532], [-10.534, 0.111, 20.245], [-1.511, 0.079, 20.219], [-4.517, 0.259, 20.385], [-7.508, 0.279, 20.389], [-12.045, 2.443, 20.868], [-2.992, 2.513, 20.866], [-6.008, 2.566, 20.824], [-9.05, 2.517, 20.834]]}}], "notes_on_the_results": {"notes": ["the relaxation of cell 3 stopped before it had settled, so those values aren't a fully relaxed interface's", "the search could add or remove atoms at the chemical potentials given, as if from a reservoir, and the interface energy includes what that gained; had the two crystals been their only source, with pure elements left over, the same cells would give 0.35 J/m², or less if those elements reacted in turn", "the learned potential has this contact's own cell up to 4% from r²SCAN's, so its choice of cells, and the strain energy that the interface energy rests on, are less sure"]}, "run_times": ["structure search with the learned potential PET-MAD, 4 runs (80 to 161 atoms): 521 to 786 s each on 16 vCPUs (AMD EPYC, Intel Xeon).", "r²SCAN relaxation in our DFT code, 3 runs (80 to 161 atoms): 198 to 1,687 s each on 16 vCPUs (AMD EPYC, Intel Xeon).", "r²SCAN single point in our DFT code (80 atoms): 217 s on 16 vCPUs (AMD EPYC).", "r²SCAN single point in our DFT code, 2 runs (160 to 161 atoms): 200 to 242 s each on 16 vCPUs (AMD EPYC, Intel Xeon)."]}